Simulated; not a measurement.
{"defect": "La in place of Zr", "place": "5.9 Å from the electrode's outer plane at interface 1, in the monoclinic ZrO₂", "stack": "monoclinic ZrO₂(010) between TiN(001) electrodes with 5.5 more O per nm²", "series": ["La in place of the oxide's cation, in a stack of monoclinic ZrO₂(010) between TiN(001) electrodes with 5.5 more O per nm², by its depth"], "model": "The clean cell has 300 atoms and an area of 108 Å², with sides of 10.7 and 10.8 Å. It repeats the electrode and the oxide with no vacuum, so it's a shorted capacitor with two interfaces, whose outer planes of metal are 22.0 Å apart. The electrode is 5 atomic planes of rock-salt TiN(001). It's strained by +3.3% and −2.3% in the plane, to fit the oxide, which has r²SCAN's lattice. The oxide has 6 O atoms beyond its formula for each interface. From interface 1 to 2, its planes of 8 cations have 14, 16, 16, 16, 16, 16, 16 and 14 O atoms before, between and after them. The learned potential PET-MAD annealed its faces from 2200 K, with springs that kept the electrode whole and the layers from mixing. r²SCAN took the lowest of 3 such stacks, tried 14 local disturbances on it (none of the last round lowered it by over 0.06 eV), and relaxed its atoms and period. It is one model, and a real interface has many structures.", "method": "Plane-wave PAW DFT, with waves that fade out about a cutoff of 510 eV and end at 561, a shifted 2×2×1 k-mesh and 0.2 eV of Gaussian smearing, extrapolated to none. The meta-GGA r²SCAN and the screened hybrid HSE06 each relaxed all the atoms, and the meta-GGA LAK is a single point on r²SCAN's structures. Each functional's last run had a search for lower electronic states, and a free spin unless a note says otherwise. A hybrid gives the oxide the widest gap of these, and is the least suited to the metal. The learned potential PET-MAD relaxed 14 starts at this site. r²SCAN relaxed 2 of the resulting forms, and then the lowest with its ions moved as for a higher and a lower charge. HSE06 began from r²SCAN's lowest, from any near rival of another charge, and with those moves if a level lay near the Fermi level. Before r²SCAN's lowest form was chosen, another learned potential relaxed 64 distortions of the best so far, which gave no new form to try. The lattice is the clean stack's. Every formation energy includes r²SCAN's step to a 4×4×1 mesh, which is −0.05 eV. The oxide's band edges are its bulk's in the same functional, lined up by the potential at its inner atoms. The cell is neutral, so any charge on the defect comes from the electrodes, whose Fermi level sets it. Every value is for this cell's 9.2 × 10¹³ defects per cm², with no correction to a lone defect. Inside the oxide that density favours smaller charges, lowers a positive defect's levels and raises a negative one's. No value has vibrations or temperature.", "known_errors": "Against 10 measured barriers for electrons, in stacks with stoichiometric interfaces, HSE06 was 1.34 eV off on average (42% of their size), mostly too low. That failed our check, as it did no better between like cases than predicting no change. Against 8 measured barriers for electrons, in stacks with oxidised interfaces, HSE06 was 0.80 eV off on average (25% of their size), mostly too low. That failed our check, as it did no better between like cases than predicting no change. A defect's shift of the barrier had the measured sign in 9 of 9 cases in HSE06, as a median over sites, though 7 of those medians were under 0.1 eV. No formation energy or size of a shift was checked. Where this model's barriers differ from a real gate's, a defect inside the oxide can take another charge there, and its energy differs by about its charge times that. In r²SCAN, doubling the cell's area (at one k-point) lowered the formation energies of charged defects inside the oxide by 0.07 to 0.21 eV in HfO₂ (four cases, averaging 3.5% of their mean size) and by 0.4 to 0.5 eV in SiO₂ (three, 23%). It moved two in amorphous Al₂O₃ by −0.1 and +0.7 eV, the second of which had rebuilt the small cell's glass, and two at an interface by up to 0.06 eV. A harder search, from other random starts, agreed within 0.02 eV in 22 of 23 sampled cases, and lowered one O vacancy in a glass by 1.4 eV (23%). Both used only PET-MAD. Further starts from another learned potential lowered 5 of 50 cases by over 0.1 eV, by a median of 0.4 eV (19%) and up to 4.8, and the method says whether this case had those. No search annealed, so a lower form can still be missed, above all in a glass.", "conventions": "A formation energy exchanges atoms with double hcp La and hcp Zr. A solid element has its r²SCAN structure and no spin, and a hybrid's energy for a metal is a doubtful zero. Edges and peaks count from the Fermi level, and the near atoms' places from the defect, with z rising through the oxide from interface 1 to 2. The barrier runs from the Fermi level to the oxide's conduction edge, and HSE06's is for its own relaxed stack. The bands' shift fades towards a far electrode because the two are shorted. A peak is one in the density of Kohn–Sham states on the oxide's atoms near the defect, between −5 and +2.8 eV, and isn't a charge transition level. An orbital of both spins that lay wholly on those atoms would count as two states. The defect's charge state counts from the clean site, and is inferred from the count of electrons, the spin and the electrode's gain of Bader electrons, where those agree. Other charge states are given if they were found within 0.7 eV in r²SCAN, or 0.35 in HSE06. The electrode's gain is a tenth to four fifths of the charge, since the oxide's polarisation offsets part of it, and its outer layer can take part.", "the_site_in_the_clean_stack_in_r²SCAN": [{"atom": "Zr159", "bonds_angstrom": ["O 2.03", "O 2.10", "O 2.11", "O 2.13", "O 2.20", "O 2.22", "O 2.33"], "bader_charge": 2.68}], "formation_energy_eV": {"HSE06": 1.17, "LAK": 1.51, "r²SCAN": 1.3}, "inferred_charge_state": {"HSE06": "−1", "LAK": "−1", "r²SCAN": "−1"}, "electron_barrier_of_the_clean_interface_eV": {"HSE06": 1.65, "LAK": 1.42, "r²SCAN": 1.39}, "agreement_of_the_functionals": {"formation_energy": "the same sign in all, with a spread of 0.34 eV, or 26% of its mean size"}, "relaxed_structure": {"HSE06": {"bonds_angstrom": {"La301": {"O175": 2.22, "O147": 2.31, "O151": 2.34, "O163": 2.36, "O170": 2.42, "O144": 2.46, "O165": 2.52, "O139": 3.0}}, "largest_move_of_a_host_atom_angstrom": {"within 5 Å": 0.38, "beyond": 0.14}, "near_atoms_angstrom": {"La301": [0.0, 0.0, 0.0], "O175": [-0.9, 0.91, 1.81], "O147": [-1.34, -1.21, -1.44], "O151": [0.69, 1.54, -1.62], "O163": [1.95, 1.05, 0.82], "O170": [1.39, -1.59, 1.2], "O144": [1.49, -1.03, -1.66], "O165": [-1.46, -1.64, 1.23], "O139": [-1.95, 1.52, -1.69], "Zr155": [2.05, 2.68, -0.4], "Zr133": [0.0, -2.31, -2.58], "Zr179": [-2.61, -0.17, 2.29], "Zr180": [2.77, -0.17, 2.2], "Zr181": [0.05, -2.42, 2.64], "O164": [-3.43, 0.85, 0.68], "Zr154": [2.68, -2.42, -0.44], "O171": [0.5, 3.44, 1.16]}}, "r²SCAN": {"bonds_angstrom": {"La301": {"O175": 2.21, "O147": 2.31, "O151": 2.34, "O163": 2.37, "O170": 2.46, "O144": 2.47, "O165": 2.53, "O139": 2.92}}, "largest_move_of_a_host_atom_angstrom": {"within 5 Å": 0.44, "beyond": 0.14}}}, "electrons": {"HSE06": {"oxide_edges_nearest_the_defect_in_the_clean_stack_eV": {"valence": -3.54, "conduction": 1.67}, "those_edges_as_the_layer_of_defects_shifts_them_eV": {"valence": -3.34, "conduction": 1.87}, "peaks_that_it_adds_in_that_gap": "none found", "bader_electrons_gained_by_the_electrode": -0.3, "bader_charges": {"La301": 2.18, "O175": -1.32, "O147": -1.36, "O151": -1.35, "O163": -1.32, "O170": -1.39, "O144": -1.36}, "their_changes_from_the_clean_stack": {"O175": 0.02, "O147": 0.02, "O151": 0.02, "O163": 0.02, "O170": 0.0, "O144": 0.02}, "spin_on_the_near_atoms_muB": 0.0, "shift_of_the_oxide's_bands_eV_by_distance_from_that_interface": {"5 Å": 0.18, "9 Å": 0.26, "12 Å": 0.23, "15 Å": 0.15, "18 Å": 0.08}}, "LAK": {"oxide_edges_nearest_the_defect_in_the_clean_stack_eV": {"valence": -2.84, "conduction": 1.45}, "those_edges_as_the_layer_of_defects_shifts_them_eV": {"valence": -2.64, "conduction": 1.65}, "peaks_that_it_adds_in_that_gap": "none found", "bader_electrons_gained_by_the_electrode": -0.3, "bader_charges": {"La301": 2.17, "O175": -1.32, "O147": -1.35, "O151": -1.34, "O163": -1.31, "O170": -1.38, "O144": -1.35}, "their_changes_from_the_clean_stack": {"O175": 0.02, "O147": 0.03, "O151": 0.02, "O163": 0.02, "O170": 0.0, "O144": 0.02}, "spin_on_the_near_atoms_muB": 0.0, "shift_of_the_oxide's_bands_eV_by_distance_from_that_interface": {"5 Å": 0.19, "9 Å": 0.26, "12 Å": 0.22, "15 Å": 0.15, "18 Å": 0.09}}, "r²SCAN": {"oxide_edges_nearest_the_defect_in_the_clean_stack_eV": {"valence": -2.73, "conduction": 1.42}, "those_edges_as_the_layer_of_defects_shifts_them_eV": {"valence": -2.54, "conduction": 1.62}, "peaks_that_it_adds_in_that_gap": "none found", "bader_electrons_gained_by_the_electrode": -0.28, "bader_charges": {"La301": 2.14, "O175": -1.3, "O147": -1.34, "O151": -1.33, "O163": -1.29, "O170": -1.36, "O144": -1.33}, "their_changes_from_the_clean_stack": {"O175": 0.02, "O147": 0.03, "O151": 0.02, "O163": 0.02, "O170": 0.0, "O144": 0.02}, "spin_on_the_near_atoms_muB": 0.0, "shift_of_the_oxide's_bands_eV_by_distance_from_that_interface": {"5 Å": 0.19, "9 Å": 0.26, "12 Å": 0.22, "15 Å": 0.15, "18 Å": 0.08}}}, "run_times": ["search of the defect's forms with the learned potential PET-MAD (300 atoms): 169 s on 16 vCPUs (AMD EPYC).", "relaxation with r²SCAN (300 atoms): 106 s on 16 vCPUs (AMD EPYC).", "single point with r²SCAN, 3 runs (300 atoms): 220 to 1,362 s each on 32 vCPUs (AMD EPYC, AMD EPYC 9755).", "relaxation with r²SCAN, 4 runs (300 atoms): 664 to 920 s each on 32 vCPUs (AMD EPYC 9755).", "relaxations with a learned potential, and not DFT (300 atoms): 11 s on one shared H100.", "single point with r²SCAN (300 atoms): 19 s on one H100.", "single point with HSE06 (300 atoms): 459 s on one H200.", "relaxation with HSE06 (300 atoms): 44 s on one H200.", "single point with HSE06, 2 runs (300 atoms): 235 to 251 s each on one H100.", "relaxation with HSE06 (300 atoms): 61 s on one H100.", "single point with HSE06, with no result as it stopped with an error: 3 s on one H100.", "run in the DFT code that needed a larger machine (300 atoms): 3,304 s on 60 vCPUs (Intel Xeon).", "single point with LAK (300 atoms): 577 s on 32 vCPUs (AMD EPYC).", "single point with LAK (300 atoms): 59 s on one H100."]}